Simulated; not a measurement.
{"formula": "HfAl4C4", "space_group": "P-3m1", "property": "Bader charges", "method": {"name": "r²SCAN, with Bader's analysis of the density", "program": "our DFT code", "known_error": "In our tests on over 100 crystals, our DFT code's and VASP's mean charges of an element differed by 0.01 e in the median, and by about 0.3 e at most, in perchlorates, where our DFT code's match a calculation with all the electrons."}, "notes": ["Sites are numbered by element in the order of the structure's list, and are given only where an element's atoms differ by 0.05 e or more.", "A Bader charge is not an oxidation state: in a salt it's usually smaller, and in an alloy it also counts how the atoms share the space.", "Our own script averages the atoms' charges, and gives any maximum of the density on a bond between two like atoms of a non-metal or metalloid to those atoms.", "Electrons between the atoms, as in an electride, count as an atom's unless the density has a maximum there.", "The values leave out spin–orbit coupling."], "values": {"mean_charges_e": {"Hf": 2.1, "Al": 2.37, "C": -2.9}, "charges_of_unlike_sites_e": {"Al1": 2.35, "Al2": 2.4, "Al3": 2.35, "Al4": 2.4, "C1": -2.13, "C2": -3.18, "C3": -3.13, "C4": -3.14, "C5": -2.67}, "mean_basin_volumes_Å3": {"Hf": 11.2, "Al": 4.3, "C": 19.1}}, "structure": {"cell": {"a": 3.326, "c": 21.925}, "sites": [["Hf", "2d", "1/3", "2/3", 0.0608], ["Al", "2c", 0, 0, 0.165], ["Al", "2c", 0, 0, 0.3514], ["Al", "2d", "1/3", "2/3", 0.5454], ["Al", "2d", "1/3", "2/3", 0.7321], ["C", "1a", 0, 0, 0], ["C", "1b", 0, 0, 0.5], ["C", "2c", 0, 0, 0.2531], ["C", "2d", "1/3", "2/3", 0.6328], ["C", "2d", "1/3", "2/3", 0.8768]], "relaxed_in": "r²SCAN", "starting_structure": "a calculated one from the Materials Cloud three-dimensional crystals database, as copied in the data set Massive Atomic Diversity"}, "ground_state": {"method": "r²SCAN", "program": "our DFT code", "energy_above_hull_meV_per_atom": 12, "magnetic_order": "none"}, "run_times": {"this_property": ["Our DFT code, r²SCAN single point with Bader charges (18 atoms, 450 k-points): 12 s on 16 vCPUs (AMD EPYC)."]}}